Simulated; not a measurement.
{"material": "Al₀.₀₆₂₅Ga₀.₉₃₇₅N/In₀.₁₂₅Al₀.₅Ga₀.₃₇₅N on GaN(0001)", "family": "junctions of wurtzite nitrides and oxides", "design": {"substrate": "GaN", "face": "0001", "first": "Al0.0625Ga0.9375N", "second": "In0.125Al0.5Ga0.375N"}, "junction": "Al₀.₀₆₂₅Ga₀.₉₃₇₅N/In₀.₁₂₅Al₀.₅Ga₀.₃₇₅N on GaN(0001)", "substrate": "GaN", "face": "0001", "method": "VASP. Each layer is strained to the substrate's lattice and relaxed in r²SCAN+rVV10. Its band edges are HSE06's, plus the shift that spin–orbit coupling gives the valence edge in r²SCAN. A superlattice of the two, relaxed in r²SCAN, lines them up. An alloy's conduction edge is the centre of its lowest unfolded valley.", "check_against_measurements": {"summary": "Against ten measured wurtzite junctions, all with GaN or ZnO as one side, changes in the barrier for holes were worse than predicting none. That comes from ScAlN on GaN, which missed a second-hand value (Jin et al., 2020, as quoted by Lonergan et al., 2026) by 0.79 eV. Our DFT code gives the same barrier within 0.01, and the cause is unchecked. Scandium was left out of these rules after that was seen. The other nine missed by 0.07 on average, where their measured barriers average only 0.11 and none is over 0.25, so they miss the bar too. Of four barriers for electrons, two came out at about half the measured value, and one at over twice it. Larger barriers are unchecked, and the gaps weren't scored.", "properties": {"barrier for electrons": {"bar": "missed, with only four measured junctions against the six needed, which were 0.18 eV off on barriers that average 0.33", "least_change_taken_as_resolved": "0.35 eV"}, "barrier for holes": {"bar": "missed, with an error in a change of 0.25 eV, or 0.09 without one junction with scandium, where predicting no change has 0.17 and the bar is half of that", "least_change_taken_as_resolved": "0.35 eV"}}, "failed": {"barrier for holes, counting one junction with scandium, which was then left out of the family": "an error in a change of 0.25 eV, against a bar of 0.09 and 0.17 for predicting no change"}}, "limits": "The atoms are at rest and the interfaces abrupt. Each layer is taken as coherent and uniform, whether or not it could be grown so. This method's gaps are mostly too small, by up to about 0.3 eV in cubic III–V compounds, 0.5 in cubic II–VI ones and 0.9 in ZnO, so it can close a narrow gap that is really open. On this polar face the layers' polarisation gives them fields. The barriers are the steps at the interfaces, without those. An alloy's small cell can split its top valence bands without any strain, which lifts its valence edge. The small cell also mixes the valleys, so the conduction edge can lie 0.3 eV above the cell's lowest level, and is then uncertain by about 0.1. The line-up is the mean over two cuts of the alloy's cell, of which the first is shown.", "definition": "A barrier is the step in energy that a carrier meets in passing from the first layer into the second, as the mean of the superlattice's two interfaces. For electrons it is the second layer's conduction edge less the first's, and for holes the first layer's valence edge less the second's.", "barriers_eV": {"HSE06": {"electrons": 0.093, "holes": 0.067}, "HSE06 with spin–orbit coupling": {"electrons": 0.093, "holes": 0.07}}, "alignment_as_calculated": "of type I, with both carriers in the first layer, though its smaller barrier is near enough to zero for the method's error to change the type", "fields_along_0001_in_the_superlattices_layers_MV_per_cm": [-0.4, 1.4], "first_layer": {"material": "Al0.0625Ga0.9375N", "cell": "one special quasirandom structure of 32 atoms", "unstrained_a_by_Vegards_law_A": 3.177, "mean_strain_in_plane_percent": 0.16, "strain_along_growth_axis_percent": -0.05, "mean_tensile_stress_in_plane_GPa": 0.8, "mean_bond_lengths_A": {"Al–N": 1.897, "Ga–N": 1.948}, "band_gap_eV": {"HSE06": 3.349, "HSE06 with spin–orbit coupling": 3.346}, "HSE06_valleys_above_conduction_edge_eV": {"Γ": [0.0], "U": [2.1, 2.1, 2.1], "K": [2.98], "M": [3.01, 3.01, 3.01]}, "r2SCAN_splitting_of_top_two_valence_bands_by_strain_and_the_cells_low_symmetry_eV": 0.004, "structure_before_relaxing": {"cell_A": [[6.364, 0.0, 0.0], [-3.182, 5.511, 0.0], [0.0, 0.0, 10.326]], "symbols": ["Al", "N", "Ga", "N", "Ga", "N", "Ga", "N", "Ga", "N", "Ga", "N", "Ga", "N", "Ga", "N", "Ga", "N", "Ga", "N", "Ga", "N", "Ga", "N", "Ga", "N", "Ga", "N", "Ga", "N", "Ga", "N"], "positions_A": [[0.0, 1.837, 1.291], [0.0, 1.837, 3.227], [1.591, 0.919, 3.872], [1.591, 0.919, 0.645], [0.0, 1.837, 6.454], [0.0, 1.837, 8.39], [1.591, 0.919, 9.035], [1.591, 0.919, 5.809], [-1.591, 4.593, 1.291], [-1.591, 4.593, 3.227], [0.0, 3.674, 3.872], [0.0, 3.674, 0.645], [-1.591, 4.593, 6.454], [-1.591, 4.593, 8.39], [0.0, 3.674, 9.035], [0.0, 3.674, 5.809], [3.182, 1.837, 1.291], [3.182, 1.837, 3.227], [4.773, 0.919, 3.872], [4.773, 0.919, 0.645], [3.182, 1.837, 6.454], [3.182, 1.837, 8.39], [4.773, 0.919, 9.035], [4.773, 0.919, 5.809], [1.591, 4.593, 1.291], [1.591, 4.593, 3.227], [3.182, 3.674, 3.872], [3.182, 3.674, 0.645], [1.591, 4.593, 6.454], [1.591, 4.593, 8.39], [3.182, 3.674, 9.035], [3.182, 3.674, 5.809]]}, "structure_after_relaxing": {"cell_A": [[6.364, 0.0, 0.0], [-3.182, 5.511, 0.0], [0.0, 0.0, 10.33]], "symbols": ["Al", "N", "Ga", "N", "Ga", "N", "Ga", "N", "Ga", "N", "Ga", "N", "Ga", "N", "Ga", "N", "Ga", "N", "Ga", "N", "Ga", "N", "Ga", "N", "Ga", "N", "Ga", "N", "Ga", "N", "Ga", "N"], "positions_A": [[-0.0, 1.837, 1.282], [-0.0, 1.837, 3.179], [1.585, 0.922, 3.859], [1.556, 0.939, 0.671], [0.0, 1.837, 6.452], [-0.0, 1.837, 8.399], [1.588, 0.92, 9.043], [1.589, 0.92, 5.811], [-1.59, 4.594, 1.284], [-1.591, 4.593, 3.234], [-0.0, 3.667, 3.859], [0.0, 3.634, 0.671], [-1.589, 4.594, 6.45], [-1.588, 4.594, 8.404], [-0.0, 3.671, 9.043], [-0.0, 3.672, 5.811], [3.182, 1.836, 1.284], [3.182, 1.837, 3.234], [4.779, 0.922, 3.859], [4.808, 0.939, 0.671], [3.182, 1.835, 6.45], [3.182, 1.834, 8.404], [4.776, 0.92, 9.043], [4.775, 0.92, 5.811], [1.59, 4.594, 1.284], [1.591, 4.593, 3.234], [3.182, 3.674, 3.868], [3.182, 3.674, 0.65], [1.589, 4.594, 6.45], [1.588, 4.594, 8.404], [3.182, 3.674, 9.033], [3.182, 3.674, 5.82]]}}, "second_layer": {"material": "In0.125Al0.5Ga0.375N", "cell": "one special quasirandom structure of 32 atoms", "unstrained_a_by_Vegards_law_A": 3.187, "mean_strain_in_plane_percent": -0.16, "strain_along_growth_axis_percent": 0.31, "mean_tensile_stress_in_plane_GPa": -0.4, "mean_bond_lengths_A": {"Al–N": 1.902, "Ga–N": 1.956, "In–N": 2.096}, "band_gap_eV": {"HSE06": 3.508, "HSE06 with spin–orbit coupling": 3.509}, "HSE06_valleys_above_conduction_edge_eV": {"Γ": [0.0], "U": [1.86, 1.82, 1.87], "K": [2.48], "M": [2.68, 2.69, 2.77]}, "r2SCAN_splitting_of_top_two_valence_bands_by_strain_and_the_cells_low_symmetry_eV": 0.135, "structure_before_relaxing": {"cell_A": [[6.364, 0.0, 0.0], [-3.182, 5.511, 0.0], [0.0, 0.0, 10.294]], "symbols": ["Al", "N", "Ga", "N", "Ga", "N", "Al", "N", "Ga", "N", "Al", "N", "In", "N", "Al", "N", "Al", "N", "Ga", "N", "Ga", "N", "Al", "N", "Al", "N", "In", "N", "Al", "N", "Ga", "N"], "positions_A": [[0.0, 1.837, 1.287], [0.0, 1.837, 3.217], [1.591, 0.919, 3.86], [1.591, 0.919, 0.643], [0.0, 1.837, 6.434], [0.0, 1.837, 8.364], [1.591, 0.919, 9.007], [1.591, 0.919, 5.79], [-1.591, 4.593, 1.287], [-1.591, 4.593, 3.217], [0.0, 3.674, 3.86], [0.0, 3.674, 0.643], [-1.591, 4.593, 6.434], [-1.591, 4.593, 8.364], [0.0, 3.674, 9.007], [0.0, 3.674, 5.79], [3.182, 1.837, 1.287], [3.182, 1.837, 3.217], [4.773, 0.919, 3.86], [4.773, 0.919, 0.643], [3.182, 1.837, 6.434], [3.182, 1.837, 8.364], [4.773, 0.919, 9.007], [4.773, 0.919, 5.79], [1.591, 4.593, 1.287], [1.591, 4.593, 3.217], [3.182, 3.674, 3.86], [3.182, 3.674, 0.643], [1.591, 4.593, 6.434], [1.591, 4.593, 8.364], [3.182, 3.674, 9.007], [3.182, 3.674, 5.79]]}, "structure_after_relaxing": {"cell_A": [[6.364, 0.0, 0.0], [-3.182, 5.511, 0.0], [0.0, 0.0, 10.316]], "symbols": ["Al", "N", "Ga", "N", "Ga", "N", "Al", "N", "Ga", "N", "Al", "N", "In", "N", "Al", "N", "Al", "N", "Ga", "N", "Ga", "N", "Al", "N", "Al", "N", "In", "N", "Al", "N", "Ga", "N"], "positions_A": [[-0.009, 1.838, 1.255], [-0.013, 1.874, 3.165], [1.597, 0.937, 3.791], [1.578, 0.974, 0.651], [0.01, 1.852, 6.438], [-0.003, 1.842, 8.436], [1.575, 0.937, 9.083], [1.597, 1.035, 5.736], [-1.568, 4.601, 1.24], [-1.464, 4.621, 3.195], [0.025, 3.673, 3.8], [0.048, 3.639, 0.636], [-1.546, 4.605, 6.498], [-1.56, 4.616, 8.623], [0.01, 3.663, 9.072], [0.143, 3.644, 5.702], [3.191, 1.812, 1.225], [3.199, 1.72, 3.092], [4.769, 0.907, 3.833], [4.785, 0.919, 0.618], [3.18, 1.819, 6.498], [3.172, 1.785, 8.467], [4.774, 0.915, 9.03], [4.776, 0.875, 5.829], [1.57, 4.61, 1.241], [1.464, 4.636, 3.11], [3.159, 3.662, 3.844], [3.138, 3.655, 0.716], [1.572, 4.588, 6.482], [1.529, 4.617, 8.398], [3.149, 3.671, 9.068], [3.063, 3.641, 5.961]]}}, "superlattice_before_relaxing": {"cell_A": [[6.364, 0.0, 0.0], [-3.182, 5.511, 0.0], [0.0, 0.0, 30.969]], "symbols": ["Al", "N", "Ga", "N", "Ga", "N", "Ga", "N", "Ga", "N", "Ga", "N", "Ga", "N", "Ga", "N", "Ga", "N", "Ga", "N", "Ga", "N", "Ga", "N", "Ga", "N", "Ga", "N", "Ga", "N", "Ga", "N", "Al", "N", "Ga", "N", "Ga", "N", "Ga", "N", "Ga", "N", "Ga", "N", "Ga", "N", "Ga", "N", "Al", "N", "Ga", "N", "Ga", "N", "Al", "N", "Ga", "N", "Al", "N", "In", "N", "Al", "N", "Al", "N", "Ga", "N", "Ga", "N", "Al", "N", "Al", "N", "In", "N", "Al", "N", "Ga", "N", "Al", "N", "Ga", "N", "Ga", "N", "Al", "N", "Al", "N", "Ga", "N", "Al", "N", "In", "N"], "positions_A": [[-0.0, 1.837, 1.282], [-0.0, 1.837, 3.179], [1.585, 0.922, 3.859], [1.556, 0.939, 0.671], [0.0, 1.837, 6.452], [-0.0, 1.837, 8.399], [1.588, 0.92, 9.043], [1.589, 0.92, 5.811], [-1.59, 4.594, 1.284], [-1.591, 4.593, 3.234], [-0.0, 3.667, 3.859], [-0.0, 3.634, 0.671], [-1.589, 4.594, 6.45], [-1.588, 4.594, 8.404], [-0.0, 3.671, 9.043], [-0.0, 3.672, 5.811], [3.182, 1.836, 1.284], [3.182, 1.837, 3.234], [4.779, 0.922, 3.859], [4.808, 0.939, 0.671], [3.182, 1.835, 6.45], [3.182, 1.834, 8.404], [4.776, 0.92, 9.043], [4.775, 0.92, 5.811], [1.59, 4.594, 1.284], [1.591, 4.593, 3.234], [3.182, 3.674, 3.868], [3.182, 3.674, 0.65], [1.589, 4.594, 6.45], [1.588, 4.594, 8.404], [3.182, 3.674, 9.033], [3.182, 3.674, 5.82], [-0.0, 1.837, 11.612], [-0.0, 1.837, 13.509], [1.585, 0.922, 14.189], [1.556, 0.939, 11.001], [-1.59, 4.594, 11.615], [-1.591, 4.593, 13.565], [-0.0, 3.667, 14.189], [-0.0, 3.634, 11.001], [3.182, 1.836, 11.615], [3.182, 1.837, 13.565], [4.779, 0.922, 14.189], [4.808, 0.939, 11.001], [1.59, 4.594, 11.615], [1.591, 4.593, 13.565], [3.182, 3.674, 14.199], [3.182, 3.674, 10.98], [-0.009, 1.838, 16.751], [-0.013, 1.874, 18.66], [1.597, 0.937, 19.287], [1.578, 0.974, 16.147], [0.01, 1.852, 21.934], [-0.003, 1.842, 23.932], [1.575, 0.937, 24.579], [1.597, 1.035, 21.232], [-1.568, 4.601, 16.735], [-1.464, 4.621, 18.691], [0.025, 3.673, 19.295], [0.048, 3.639, 16.132], [-1.546, 4.605, 21.994], [-1.56, 4.616, 24.118], [0.01, 3.663, 24.568], [0.143, 3.644, 21.198], [3.191, 1.812, 16.721], [3.199, 1.72, 18.587], [4.769, 0.907, 19.329], [4.785, 0.919, 16.113], [3.18, 1.819, 21.993], [3.172, 1.785, 23.963], [4.774, 0.915, 24.525], [4.776, 0.875, 21.325], [1.57, 4.61, 16.736], [1.464, 4.636, 18.606], [3.159, 3.662, 19.34], [3.138, 3.655, 16.212], [1.572, 4.588, 21.978], [1.529, 4.617, 23.894], [3.149, 3.671, 24.564], [3.063, 3.641, 21.457], [-0.009, 1.838, 27.066], [-0.013, 1.874, 28.976], [1.597, 0.937, 29.602], [1.578, 0.974, 26.462], [-1.568, 4.601, 27.051], [-1.464, 4.621, 29.006], [0.025, 3.673, 29.611], [0.048, 3.639, 26.447], [3.191, 1.812, 27.036], [3.199, 1.72, 28.903], [4.769, 0.907, 29.644], [4.785, 0.919, 26.429], [1.57, 4.61, 27.052], [1.464, 4.636, 28.921], [3.159, 3.662, 29.655], [3.138, 3.655, 26.527]]}, "superlattice_after_relaxing": {"cell_A": [[6.364, 0.0, 0.0], [-3.182, 5.511, 0.0], [0.0, 0.0, 30.969]], "symbols": ["Al", "N", "Ga", "N", "Ga", "N", "Ga", "N", "Ga", "N", "Ga", "N", "Ga", "N", "Ga", "N", "Ga", "N", "Ga", "N", "Ga", "N", "Ga", "N", "Ga", "N", "Ga", "N", "Ga", "N", "Ga", "N", "Al", "N", "Ga", "N", "Ga", "N", "Ga", "N", "Ga", "N", "Ga", "N", "Ga", "N", "Ga", "N", "Al", "N", "Ga", "N", "Ga", "N", "Al", "N", "Ga", "N", "Al", "N", "In", "N", "Al", "N", "Al", "N", "Ga", "N", "Ga", "N", "Al", "N", "Al", "N", "In", "N", "Al", "N", "Ga", "N", "Al", "N", "Ga", "N", "Ga", "N", "Al", "N", "Al", "N", "Ga", "N", "Al", "N", "In", "N"], "positions_A": [[-0.001, 1.846, 1.239], [-0.001, 1.842, 3.151], [1.58, 0.925, 3.856], [1.557, 0.94, 0.632], [0.001, 1.838, 6.455], [0.002, 1.837, 8.403], [1.591, 0.92, 9.042], [1.586, 0.922, 5.811], [-1.568, 4.6, 1.281], [-1.579, 4.599, 3.233], [-0.001, 3.665, 3.862], [0.002, 3.636, 0.576], [-1.59, 4.594, 6.445], [-1.587, 4.595, 8.402], [0.001, 3.673, 9.042], [0.001, 3.67, 5.814], [3.18, 1.818, 1.295], [3.182, 1.827, 3.241], [4.784, 0.926, 3.858], [4.805, 0.938, 0.632], [3.182, 1.838, 6.443], [3.183, 1.835, 8.401], [4.776, 0.92, 9.041], [4.779, 0.922, 5.812], [1.566, 4.599, 1.287], [1.579, 4.599, 3.236], [3.182, 3.677, 3.845], [3.18, 3.674, 0.784], [1.592, 4.594, 6.445], [1.59, 4.594, 8.403], [3.184, 3.674, 9.031], [3.183, 3.676, 5.807], [0.002, 1.836, 11.605], [0.002, 1.834, 13.499], [1.582, 0.924, 14.191], [1.56, 0.937, 11.002], [-1.589, 4.592, 11.617], [-1.591, 4.591, 13.575], [0.004, 3.659, 14.185], [0.001, 3.635, 11.002], [3.185, 1.835, 11.616], [3.185, 1.837, 13.571], [4.787, 0.922, 14.189], [4.809, 0.938, 11.0], [1.593, 4.593, 11.614], [1.596, 4.591, 13.566], [3.183, 3.673, 14.213], [3.185, 3.673, 10.982], [-0.003, 1.836, 16.751], [-0.008, 1.875, 18.661], [1.599, 0.938, 19.292], [1.583, 0.958, 16.151], [0.01, 1.85, 21.937], [-0.007, 1.842, 23.934], [1.572, 0.938, 24.579], [1.599, 1.034, 21.237], [-1.569, 4.595, 16.751], [-1.463, 4.619, 18.701], [0.03, 3.673, 19.298], [0.037, 3.642, 16.138], [-1.542, 4.603, 21.999], [-1.563, 4.615, 24.122], [0.008, 3.663, 24.571], [0.146, 3.642, 21.2], [3.192, 1.815, 16.719], [3.199, 1.723, 18.587], [4.771, 0.904, 19.323], [4.788, 0.92, 16.15], [3.183, 1.816, 21.998], [3.171, 1.784, 23.966], [4.771, 0.915, 24.535], [4.778, 0.871, 21.322], [1.577, 4.603, 16.725], [1.47, 4.63, 18.599], [3.161, 3.661, 19.351], [3.152, 3.654, 16.185], [1.573, 4.586, 21.982], [1.527, 4.618, 23.897], [3.145, 3.669, 24.566], [3.066, 3.64, 21.465], [-0.008, 1.842, 27.07], [-0.008, 1.882, 28.98], [1.59, 0.924, 29.626], [1.573, 0.978, 26.458], [-1.571, 4.606, 27.04], [-1.465, 4.63, 28.981], [0.001, 3.682, 29.621], [0.045, 3.641, 26.447], [3.18, 1.813, 27.044], [3.182, 1.721, 28.91], [4.766, 0.917, 29.629], [4.78, 0.92, 26.441], [1.562, 4.608, 27.063], [1.455, 4.632, 28.938], [3.171, 3.672, 29.641], [3.131, 3.656, 26.529]]}, "run_times": ["r²SCAN+rVV10 relaxation of a strained layer in VASP, 2 runs (32 atoms): 1,335 to 1,562 s each on 16 vCPUs (AMD EPYC, Intel Xeon).", "r²SCAN and HSE06 levels of a strained layer in VASP, 2 runs (32 atoms): 2,046 to 3,605 s each on 16 vCPUs (AMD EPYC).", "r²SCAN levels of a strained layer, without and with spin–orbit coupling, in VASP, 2 runs (32 atoms): 566 to 864 s each on 16 vCPUs (AMD EPYC, Intel Xeon).", "r²SCAN relaxation of the superlattice in VASP, 2 runs (96 atoms): 2,151 to 2,928 s each on 60 vCPUs (AMD EPYC)."]}